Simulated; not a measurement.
{"title": "Diffusion of Hf through IrAl, by Ir vacancies", "series": ["Guests in IrAl, on the Ir site", "Hf in intermetallic compounds, on a host atom's site"], "method": "Plane-wave PAW DFT in our DFT code, in a neutral periodic cell of the ideal crystal, of fixed size, at 0 K, with no zero-point energy or spin–orbit coupling. The learned potential PET-OMat-S 1.0 proposed starting structures, and gives none of the values. r²SCAN relaxed them with quicker settings: a 2×2×2 k-mesh, a smearing of 0.2 eV, coarser grids, larger cores for a host's late metals, and plane waves that fade out around 390 eV. r²SCAN's energies are single points at those structures, on a 5×5×5 mesh (interpolated from a coarser one) with that cutoff at 570 eV and a search for lower electronic and magnetic states, and are extrapolated from a smearing of 0.1 eV to none. PBEsol, RPBE and optB86b-vdW gave single points on the coarse mesh, with spin only where r²SCAN has moments and with those structures stretched to each one's own lattice, and take r²SCAN's correction for the mesh.", "search": "The potential found 7 forms and tried 39 paths between them. r²SCAN then made 8 relaxations, screened the saddles that could matter by single points, and made 5 climbing-image elastic bands, from bent starts. No saddle's vibrations were calculated. The search allows one vacancy, within 5.4 Å of the guest, and at most one host atom on a wrong site, so it leaves out clusters of vacancies. This is diffusion through the perfect lattice, while in a real film grain boundaries are often much faster.", "definitions": "The migration barrier is the highest saddle of the lowest path found on which the guest can travel without end, over the defect's lowest form. The pair has to travel as a whole, so the vacancy must also get round the guest, or leave it and come back. A binding energy is positive where the two attract. The activation energies are the highest saddle over the lone guest on its site, with and without the cost of making the vacancy, and hold at low temperature while few guests are paired. But where a vacancy costs less than the binding energy, most guests on these sites are paired in equilibrium, so the one with equilibrium vacancies counts from the pair, and equals the migration barrier. Clusters aren't allowed for. A guest that prefers another sort of site has to pay that difference too. A removed host atom joins its own pure element (face-centred cubic Ir; face-centred cubic Al), so energies for different sites aren't for one equilibrium. A relaxation volume is by how much the defect would swell a free crystal, and directions are on the conventional cell's three axes.", "known_errors": "Against measurements, the main method's activation energies with equilibrium vacancies, taken at a pure element's chemical potential or midway between the two and not at these records' narrower limits, were 51% off on average (2.25 eV, and at worst 101% too high, for Mo in MoSi₂) for 10 cases in TiC, ZrC, NbC, NiAl, MoSi₂, TiSi₂, CoSi₂ and TiN, and 9 were too high. That misses our mark for the values. The other functionals erred alike. The cell's size and the search's limits explain a part. The rest, which wasn't tested, is probably that real samples are off stoichiometry, and diffuse by clusters of defects or along boundaries. So diffusion in a real film may be many decades faster. The barrier wasn't checked apart from the other terms. In tests, a final mesh 1.6 times as dense moved 9 barriers by 0.01 eV on average (0.4% of their size, and 0.03 eV at most), and 21 vacancies' formation energies by 0.03 eV on average (1.4% of their size, and 0.13 eV at most). Cells of twice the size moved 14 barriers by 0.09 eV on average (3.0% of their size, and 0.39 eV at most), and 12 vacancies' formation energies by 0.07 eV on average (2.3% of their size, and 0.29 eV at most). VASP in our DFT code's place moved 7 barriers by 0.01 eV on average (0.3% of their size, and 0.02 eV at most), and 4 vacancies' formation energies by 0.01 eV on average (0.3% of their size, and 0.02 eV at most). The search can miss a lower path or form. Of 53 routes that a test searched again, twice as hard and with other potentials, 4 ended with a saddle or a resting form over 0.1 eV lower, and 2 with one that much higher, by up to 23% of the barrier. Binding energies are less sure in proportion. The denser mesh moved 7 of them by 0.03 eV on average (9% of their size, and 0.06 eV at most), and the larger cells moved 10 by 0.04 eV (10%, and 0.14 eV at most).", "doubts": ["Some of these results are doubtful; see the notes after them."], "host": {"name": "IrAl", "structure": "CsCl type", "space_group": "Pm-3m (221)", "r²SCAN lattice constants, Å": [2.994, 2.994, 2.994], "r²SCAN bulk modulus, GPa": 250, "supercell": "108 sites, at least 12.7 Å from their images", "formation energy, eV per atom": {"r²SCAN": -1.04, "PBEsol": -0.93, "RPBE": -0.92, "optB86b-vdW": -0.93}, "r²SCAN mean Bader charges, e": {"Ir": -2.33, "Al": 2.33}}, "values": {"migration barrier, eV": {"r²SCAN": 4.47, "PBEsol": 4.29, "RPBE": 3.85, "optB86b-vdW": 3.94}, "vacancy's formation energy, eV": {"against pure Ir": {"r²SCAN": 0.61, "PBEsol": 0.62, "RPBE": 0.56, "optB86b-vdW": 0.57}}, "binding energy of the lowest pair, eV": {"r²SCAN": 0.6, "PBEsol": 0.44, "RPBE": 0.41, "optB86b-vdW": 0.36}, "activation energy at a fixed concentration of vacancies, eV": {"r²SCAN": 3.87, "PBEsol": 3.85, "RPBE": 3.44, "optB86b-vdW": 3.58}, "r²SCAN binding energy of a pair 5.19 Å apart, partly with the quicker settings, eV": 0.42, "the path's highest hop that moves the guest": {"in which": "an atom of Al moves 2.48 Å and the guest moves 2.4 Å", "its top over the lowest pair, eV": {"r²SCAN": 2.07, "PBEsol": 1.94, "RPBE": 1.83, "optB86b-vdW": 1.91}}, "directions": "That barrier is for travel in all three dimensions.", "agreement": "r²SCAN, PBEsol, RPBE and optB86b-vdW put the migration barrier from 3.85 to 4.47 eV, a spread of 14% of r²SCAN's value."}, "rates": {"about": "Each is log₁₀ of a rate in s⁻¹, as ν exp(−E/kT) with that functional's energy. ν is 3.4 THz, the frequency in a sine-shaped well of the limiting hop's r²SCAN height, length and mass. That leaves out the entropy and the number of equivalent hops, which can add two or more decades, and an error of 0.1 eV is 0.75 decades at 400 °C.", "one pair's passages over the highest saddle": {"100 °C": {"r²SCAN": -47.8, "PBEsol": -45.4, "RPBE": -39.5, "optB86b-vdW": -40.7}, "400 °C": {"r²SCAN": -20.9, "PBEsol": -19.6, "RPBE": -16.3, "optB86b-vdW": -17.0}, "800 °C": {"r²SCAN": -8.5, "PBEsol": -7.6, "RPBE": -5.6, "optB86b-vdW": -6.0}}}, "the lowest form, in r²SCAN": {"form": "The guest is on a site of Al, 0.12 Å from its centre. Empty or shared site: Ir (2.5 Å from the guest). An atom of Al (2.8 Å from the guest) stands on a site of Ir.", "guest's nearest atoms' distances, Å": {"Ir": [2.61, 2.61, 2.61, 2.7, 2.7, 2.71], "Al": [2.76, 2.92, 2.92, 2.92, 3.08, 3.09, 3.09]}, "guest's Bader charge, e": 1.73, "guest's Bader volume, Å³": 11.7, "guest's moment, μB": 0.0, "relaxation volume, Å³": 5.1, "atoms around the guest (x y z from it, Å)": "Ir -1.43 -1.46 1.63; Ir 1.62 -1.46 -1.44; Ir -1.45 1.61 -1.45; Ir -1.47 1.60 1.60; Ir 1.60 1.60 -1.48; Ir 1.58 1.54 1.58; Al 1.62 -1.53 1.62; Al 0.02 0.01 -2.92; Al -2.92 0.01 0.02; Al -0.01 -2.92 -0.01; Al 0.07 3.08 0.07; Al 0.05 0.08 3.09; Al 3.09 0.08 0.05"}, "the highest saddle, in r²SCAN": {"on a hop in which": "an atom of Ir moves 3.06 Å", "guest's nearest atoms' distances, Å": {"Ir": [2.67, 2.67, 2.83, 3.19, 3.27, 3.27], "Al": [2.71, 2.71, 2.84, 2.84, 2.85, 2.86, 2.91, 2.94]}, "guest's Bader charge, e": 1.5, "guest's Bader volume, Å³": 13.1, "guest's moment, μB": 0.0, "relaxation volume, Å³": 13.4, "atoms around the guest (x y z from it, Å)": "Ir -2.63 -0.42 0.16; Ir 0.42 2.63 0.16; Al -1.28 -1.93 -1.42; Al 1.93 1.28 -1.42; Ir 0.33 -0.33 -2.79; Al -1.24 -1.87 1.74; Al 1.87 1.24 1.74; Al 1.77 -1.77 -1.37; Al -1.39 1.39 2.08; Al -2.04 2.04 -0.31; Al 1.72 -1.72 1.66; Ir 0.29 -0.29 3.17; Ir 0.26 -3.26 0.18; Ir 3.26 -0.26 0.18"}, "path": {"about": "Energies here are r²SCAN's with the quicker settings, over form A, which is the lowest with the final ones. These hops can be repeated without end, and each round advances the guest by 2.12 Å along [0 1 1] on average.", "forms": {"A": {"energy, eV": 0.0, "form": "The guest is on a site of Al, 0.12 Å from its centre. Empty or shared site: Ir (2.5 Å from the guest). An atom of Al (2.8 Å from the guest) stands on a site of Ir."}, "B": {"energy, eV": 0.15, "form": "The guest is on a site of Ir, 0.09 Å from its centre. Empty site: Ir (4.1 Å from the guest)."}, "C": {"energy, eV": 0.18, "form": "The guest is on a site of Ir, 0.23 Å from its centre. Empty site: Ir (5.0 Å from the guest)."}}, "hops": [{"from": "A", "to": "B", "in which": "an atom of Al moves 2.48 Å and the guest moves 2.4 Å", "top, eV": 2.05}, {"from": "B", "to": "C", "in which": "an atom of Ir moves 3.06 Å", "top, eV": 4.53}, {"from": "C", "to": "B", "in which": "an atom of Ir moves 3.06 Å", "top, eV": 4.53}, {"from": "B", "to": "A", "in which": "an atom of Al moves 2.48 Å and the guest moves 2.4 Å", "top, eV": 2.05}, {"from": "A", "to": "A", "in which": "an atom of Al moves 2.5 Å and an atom of Al moves 2.5 Å", "top, eV": 1.72}]}, "notes_on_the_results": {"doubts": ["In r²SCAN this ideal crystal would gain by forming vacancies at any chemical potentials, so a real one probably differs from it, and nothing is given for an equilibrium.", "In r²SCAN the guest and a vacancy on the Ir sites still attract by 0.42 eV when 5.19 Å apart. If that comes from the cell's size, that site's solution, binding and activation energies are off by up to as much.", "A host atom's hop limits the path, and atoms can take wrong sites well under its top. Cycles with two host atoms on wrong sites weren't tried, so the barrier is an upper bound.", "The host's atoms are arranged otherwise in the lowest pair than round the lone vacancy. The other methods take r²SCAN's choice for each, which may itself make their binding energies differ."]}, "run_times": ["r²SCAN relaxation of the perfect supercell, in our DFT code (108 atoms): 48 s on 16 vCPUs (AMD EPYC).", "r²SCAN single points at the full cutoff, on the fine mesh with a search for lower electronic states, and on the coarse mesh, in our DFT code, 7 runs (107 to 108 atoms): 34 to 57 s each on one H100.", "single points in PBEsol, RPBE, optB86b-vdW, in our DFT code, 4 runs (107 to 108 atoms): 11 to 39 s each on one H100.", "relaxations of a reference crystal or molecule in each functional, in our DFT code, 8 runs (1 to 2 atoms): 6 to 38 s each on 8 vCPUs (AMD EPYC).", "a search for forms and paths with the learned potential PET-OMat-S 1.0, which only proposes structures (107 atoms): 316 s on 8 vCPUs (Intel Xeon).", "a stretch of the search for the lowest path, which is many r²SCAN relaxations and elastic bands, in our DFT code (107 atoms): 85 s on one H100.", "a search for single sites' forms with the learned potential PET-OMat-S 1.0, which only proposes structures, 2 runs (107 to 108 atoms): 54 to 259 s each on 4 vCPUs (Intel Xeon).", "r²SCAN relaxations of one site, in our DFT code, 2 runs (107 to 108 atoms): 35 to 78 s each on 8 vCPUs (AMD EPYC, Intel Xeon 6975P-C)."]}